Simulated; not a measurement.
{"conductor": "Al3Sc (L12)", "boundary": "Σ5 (210)[001] symmetric tilt boundary", "disorientation_deg": 36.9, "guest": "Ru in place of Al", "series": ["The resistance that guests add to the Σ5 (210)[001] symmetric tilt boundary of Al3Sc (L12)", "The resistance that Ru adds to conductors' grain boundaries"], "method": "Landauer transmission at zero bias between two semi-infinite perfect crystals, from plane-wave PAW DFT in our DFT code, in r²SCAN, PBEsol and LAK (the meta-GGA of Lebeda, Aschebrock and Kümmel), all on one structure. The junction's potential comes from a slab of 106 atoms, with about 15 Å or more of each crystal, k-points that span 38 Å or more, a Gaussian smearing of 0.1 eV and no search for lower electronic states. Each crystal's potential comes from a bulk run of its own. The plane waves fade out smoothly around 450 eV in r²SCAN, 360 eV in PBEsol and 570 eV in LAK. The conductance per area, G, is averaged over the electrons' energies at 300 K, with the atoms at rest, and is summed over 860 inequivalent k-points in r²SCAN, which the program refined. With G₁ and G₂ the perfect crystals' ballistic conductances, the specific resistance is 1/G − (1/G₁ + 1/G₂)/2, a formula that takes the arriving electrons' directions to be randomised. 1 fΩ m² is 10⁻¹⁵ Ω m². Those sizes and methods are of the cell with 2.68 guests per nm². The clean boundary has the same cutoffs, in its own repeat.", "structure_found_by": "The clean boundary is flat, ordered and at 0 K. 1,721 trials on interatomic potentials, ranked by the learned potential PET-MAD, proposed its forms, at the crystal's own composition. r²SCAN relaxed the best in a periodic bicrystal, whose boundaries are about 13 Å apart, and this is the lowest that ended soundly, or the simplest that ties with it. It was then set between two perfect crystals at r²SCAN's lattice, which were held at the offset of that bicrystal's grains, and r²SCAN relaxed the 20 Å between them again, in a slab with about 7 Å or more of each. At 0.89 guests per nm², a learned potential proposed the guest's sites, r²SCAN relaxed 6 of them, and the lowest sound one was taken. Each denser cell starts from that site in a smaller repeat, with no new search, so it needn't be the lowest form at its coverage, and whether it would form wasn't calculated. Every cell was relaxed as a bicrystal with guests at one of its two boundaries, whose grains could part and slide, and then between perfect crystals as the clean one was. The guests are an ordered array, and not a random one. The dilute guest had no moment over 0.1 μB, so no cell has spin.", "tests": "On 15 ordered grain boundaries in 11 conductors, 25 Å of each crystal in the slab changed the resistance by at most 0.5%. Relaxing a region about 10 Å thicker around each of those boundaries changed its resistance by at most 2%. As a second code, SIESTA with TBtrans repeated 200 of our smaller ordered boundaries in PBEsol, on the same structures and by the same formula. Of those, 95 had a guest, and 183 were drawn at random. It gave no result on 2 more. Our DFT code's whole resistance differed from SIESTA's by a median 1.3%, and by at most 20%. In seven null tests, in which the guest was the host's own atom in a shaken supercell, the resistance came within 1.5% of the clean boundary's, and our margin for a real change is twice that. Without the refined run, what the guests add in the main method moved by a median 0.2% of the clean boundary's resistance, and by at most 3%, in 51 cells of 19 cases. A null test at copper's coherent twin was then 3.6% off, so without that run the margin is 7% at a boundary that reflects under a tenth.", "lab_check": "We found no usable measurement of what a known amount of an impurity adds to a boundary's resistance. On elemental metals' clean boundaries this method missed its lab check, as in earlier studies, since real polycrystals resisted up to several times as much.", "the_dilute_site": {"about": "In r²SCAN, PBEsol and RPBE, on r²SCAN's structures, scaled to each method's lattice, at a fixed length and at 0 K. A negative energy favours the boundary over the guest's lowest such site in the bulk. In 20 tests, twice the area moved such an energy by about 0.04 eV on average (3 to 6% of the mean size), and by 0.2 eV at most. The lab check above isn't of these energies.", "sort": "in place of Al", "distance_from_the_boundary's_plane_A": 0.25, "segregation_energy_eV": {"r²SCAN": -0.97, "PBEsol": -0.88, "RPBE": -0.85}}, "by_coverage": [{"guests_per_nm2": 0.89, "guests'_spacing_along_their_rows_and_between_those_A": [9.1, 12.3], "doubts": ["Some of these results are doubtful; see the notes after them."], "results": {"r²SCAN": {"specific_resistance_fOhm_m2": 2.18, "conductance_per_fOhm_m2": 0.2552, "perfect_crystal's_ballistic_conductance_per_fOhm_m2": 0.576, "percent_of_channels_reflected": 55.7, "program's_estimate_of_the_k_sum's_error_in_the_conductance_percent": 1.0}, "PBEsol": {"specific_resistance_fOhm_m2": 2.11, "conductance_per_fOhm_m2": 0.2608, "perfect_crystal's_ballistic_conductance_per_fOhm_m2": 0.579, "percent_of_channels_reflected": 54.9, "program's_estimate_of_the_k_sum's_error_in_the_conductance_percent": 0.9}, "LAK": {"specific_resistance_fOhm_m2": 2.24, "conductance_per_fOhm_m2": 0.2514, "perfect_crystal's_ballistic_conductance_per_fOhm_m2": 0.574, "percent_of_channels_reflected": 56.2, "program's_estimate_of_the_k_sum's_error_in_the_conductance_percent": 1.0}}, "clean_boundary's_specific_resistance_fOhm_m2": {"r²SCAN": 1.54, "PBEsol": 1.48, "LAK": 1.56}, "added_resistance_fOhm_m2": {"r²SCAN": 0.65, "PBEsol": 0.63, "LAK": 0.67}, "added_as_percent_of_the_clean": {"r²SCAN": 42, "PBEsol": 42, "LAK": 43}, "agreement": "All 3 methods with a value have it raise the resistance, by 42% to 43%.", "in_r²SCAN": {"guest's_neighbours_within_1.25_times_its_shortest_bonds_A": {"Al": [2.44, 2.45, 2.53, 2.61, 2.61, 2.61], "Sc": [3.0, 3.0]}, "widening_over_the_clean_boundary_A": -0.08, "grains'_slide_from_the_start_A": 0.03, "largest_change_in_a_distance_under_3.5_A_from_the_start_A": 0.04, "guest's_Bader_charge_e": "left out, as the program doubted its basins"}, "notes_on_the_results": {"doubts": ["In r²SCAN and PBEsol and LAK this cell or the clean one lacks the second, refined self-consistent run, so their difference is less sure."]}}, {"guests_per_nm2": 2.68, "guests'_spacing_along_their_rows_and_between_those_A": [4.1, 9.1], "doubts": ["Some of these results are doubtful; see the notes after them."], "results": {"r²SCAN": {"specific_resistance_fOhm_m2": 2.57, "conductance_per_fOhm_m2": 0.2322, "perfect_crystal's_ballistic_conductance_per_fOhm_m2": 0.576, "percent_of_channels_reflected": 59.7, "program's_estimate_of_the_k_sum's_error_in_the_conductance_percent": 0.6}, "PBEsol": {"specific_resistance_fOhm_m2": 2.47, "conductance_per_fOhm_m2": 0.238, "perfect_crystal's_ballistic_conductance_per_fOhm_m2": 0.578, "percent_of_channels_reflected": 58.9, "program's_estimate_of_the_k_sum's_error_in_the_conductance_percent": 0.7}, "LAK": {"specific_resistance_fOhm_m2": 2.64, "conductance_per_fOhm_m2": 0.2281, "perfect_crystal's_ballistic_conductance_per_fOhm_m2": 0.574, "percent_of_channels_reflected": 60.3, "program's_estimate_of_the_k_sum's_error_in_the_conductance_percent": 0.7}}, "clean_boundary's_specific_resistance_fOhm_m2": {"r²SCAN": 1.54, "PBEsol": 1.48, "LAK": 1.56}, "added_resistance_fOhm_m2": {"r²SCAN": 1.03, "PBEsol": 0.99, "LAK": 1.08}, "added_as_percent_of_the_clean": {"r²SCAN": 67, "PBEsol": 67, "LAK": 69}, "agreement": "All 3 methods with a value have it raise the resistance, by 67% to 69%.", "in_r²SCAN": {"guest's_neighbours_within_1.25_times_its_shortest_bonds_A": {"Al": [2.43, 2.44, 2.52, 2.59, 2.59, 2.59], "Sc": [2.95, 2.95]}, "widening_over_the_clean_boundary_A": -0.2, "grains'_slide_from_the_start_A": 0.18, "largest_change_in_a_distance_under_3.5_A_from_the_start_A": 0.22, "guest's_Bader_charge_e": "left out, as the program doubted its basins"}, "notes_on_the_results": {"doubts": ["In r²SCAN and PBEsol and LAK this cell or the clean one lacks the second, refined self-consistent run, so their difference is less sure."]}}], "the_boundary": {"about": "In r²SCAN, for the clean boundary in the periodic bicrystal. A bond joins unlike atoms within 3.61 Å. An atom is disturbed if its neighbours lie, as a root mean square, over a tenth of the shortest bond from their places in either grain.", "lattice_constants_A": [4.087, 4.087, 4.087], "energy_J_m2": 0.9, "excess_volume_A3_per_A2": 0.41, "repeat's_area_A2": 37.3, "the_boundary's_plane_is": "a glide plane", "disturbed_atoms_per_nm2": 26.8, "net_bonds_missing_per_nm2": 0.0, "shortest_distances_A": {"bicrystal": {"Al–Al": 2.56, "Al–Sc": 2.85, "Sc–Sc": 4.0}, "bulk": {"Al–Al": 2.89, "Al–Sc": 2.89, "Sc–Sc": 4.09}}}, "structure_at_2.68_guests_per_nm2": {"guest's_place_among_the_atoms_between_counted_from_0": 20, "repeat_in_the_plane_A": [[4.0866, 0.0, 0.0], [0.0, 9.1379, 0.0]], "lower_crystal": {"fills_the_heights_below_A": 3.412, "vectors_A": [[4.0866, 0.0, 0.0], [0.0, 9.1379, 0.0], [0.0, -3.6552, 1.8276]], "atoms_A": [["Sc", -0.001, 1.36, 4.783], ["Al", 2.042, -0.468, 5.696], ["Al", 2.042, 2.274, 6.61], ["Al", -0.001, 0.446, 7.524]]}, "atoms_between_A": [["Al", -0.001, 7.752, 3.874], ["Al", 2.042, 3.188, 3.884], ["Al", 2.042, 5.922, 4.792], ["Sc", -0.001, 1.354, 4.792], ["Al", -0.001, 4.097, 5.708], ["Al", 2.042, 8.669, 5.698], ["Sc", -0.001, 6.832, 6.61], ["Al", 2.042, 2.286, 6.615], ["Al", -0.001, 0.451, 7.565], ["Al", 2.042, 5.019, 7.556], ["Al", 2.042, 7.83, 8.418], ["Sc", -0.001, 3.192, 8.439], ["Al", 2.042, 1.393, 9.331], ["Al", -0.001, 5.907, 9.37], ["Sc", -0.001, 8.747, 10.398], ["Al", 2.042, 4.07, 10.439], ["Al", 2.042, 6.764, 10.845], ["Al", -0.001, 2.572, 11.523], ["Al", 2.042, 0.999, 11.974], ["Sc", -0.001, 5.373, 12.294], ["Ru", 2.042, 3.334, 12.921], ["Al", 2.042, 7.855, 13.174], ["Sc", -0.001, 0.803, 13.989], ["Al", 2.042, 5.363, 14.26], ["Al", -0.001, 7.058, 14.924], ["Al", 2.042, 2.385, 15.167], ["Sc", -0.001, 4.265, 15.859], ["Al", 2.042, 8.864, 15.885], ["Al", -0.001, 1.536, 16.823], ["Al", 2.042, 6.113, 16.852], ["Sc", -0.001, 7.941, 17.741], ["Al", 2.042, 3.371, 17.75], ["Al", 2.042, 0.632, 18.651], ["Al", -0.001, 5.192, 18.643], ["Al", 2.042, 7.029, 19.576], ["Sc", -0.001, 2.453, 19.581], ["Al", -0.001, 8.852, 20.485], ["Al", 2.042, 4.282, 20.496], ["Al", 2.042, 1.54, 21.405], ["Sc", -0.001, 6.107, 21.397], ["Al", -0.001, 3.368, 22.321], ["Al", 2.042, 7.937, 22.312]], "upper_crystal": {"fills_the_heights_above_A": 22.781, "vectors_A": [[-4.0866, 0.0, 0.0], [0.0, -9.1379, 0.0], [0.0, 3.6552, 1.8276]], "atoms_A": [["Sc", 4.086, 7.939, 17.755], ["Al", 2.042, 9.767, 18.669], ["Al", 2.042, 7.025, 19.583], ["Al", 4.086, 8.853, 20.496]]}}, "run_times": ["r²SCAN relaxation between two leads, in our DFT code (74 atoms): 8 s on one H200.", "r²SCAN relaxation of a bicrystal and its third vector, in our DFT code (168 atoms): 117 s on 32 vCPUs (Intel Xeon).", "r²SCAN relaxation of a bicrystal and its third vector, in our DFT code (168 atoms): 9 s on one H200.", "r²SCAN relaxation between two leads, in our DFT code (222 atoms): 218 s on 32 vCPUs (AMD EPYC 9755).", "r²SCAN transmission in our DFT code, 2 runs (106 to 318 atoms): 96 to 280 s each on one H100.", "PBEsol transmission in our DFT code, 2 runs (106 to 318 atoms): 76 to 186 s each on one H100.", "LAK transmission in our DFT code, 2 runs (106 to 318 atoms): 98 to 306 s each on one H100.", "r²SCAN transmission in our DFT code (106 atoms): 1,818 s on 32 vCPUs (Intel Xeon).", "PBEsol transmission in our DFT code (106 atoms): 292 s on 32 vCPUs (AMD EPYC).", "LAK transmission in our DFT code (106 atoms): 768 s on 32 vCPUs (AMD EPYC).", "r²SCAN relaxation of a bicrystal and its third vector, in our DFT code, 2 runs (56 atoms): 24 to 37 s each on 16 vCPUs (AMD EPYC).", "r²SCAN relaxation between two leads, in our DFT code (74 atoms): 15 s on one H100."]}